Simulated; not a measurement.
{"film": "amorphous Ga–Zn oxide (Ga:Zn = 1:5)", "defect": "one F in place of an O", "series": "F atoms in place of O in amorphous Ga–Zn oxide (Ga:Zn = 1:5), from site to site", "method": "Plane-wave PAW DFT in our DFT code, at the one k-point (¼, ¼, ¼) and at the film's own fixed lattice. r²SCAN found the structures, with the middle of a smooth cutoff at 330 eV in the searches and then at 540 eV. HSE06, DD-PBE0 and HISS are single points at those structures, at 510 eV. DD-PBE0 has 1/ε∞ = 0.288 of exact exchange, by the film's calculated ε∞, and HISS is a double range-separated hybrid. An even number of electrons was relaxed without spin, and then tested for a lower magnetic state in r²SCAN, but not in the hybrids. \"HSE06, relaxed\" is no single point, but has each structure converged again in HSE06. At each charge DFT relaxed starting structures about the site. Where a first round of those gave a form of the wanted sort, with an even number of electrons, a learned potential proposed more. The lowest form of that sort was taken, which needn't be the lowest in the cell. Where hops were searched, it then settled, step by step, into any lower minimum that it reaches with its charge kept, either over less than 0.2 eV or, if that minimum is no hop away, by a way no higher than its lowest hop. The film wasn't annealed about it. At +1 it's the ion F⁻ at the chosen O's site, or within 2.5 Å of it. At −1, r²SCAN searched for a form that traps two further electrons on metals, of which one lies within 4.2 Å of that site or of the ion. Where there is none, or the level (+1/−1) lies over the conduction edge, it's a shallow donor as far as this search shows, and any such trap is at most metastable. Its starts had the ion at or beside its site, so that form and level are for an ion that has had no time to diffuse away. Parting into a neutral vacancy and a distant ion is often lower, and is estimated apart, where both were calculated. That adds the vacancy's formation energy to that of the added ion that is its cell's lowest in r²SCAN, with no interaction or barrier. Charge 0 wasn't searched, since all three traps of one electron that we tested gave it to the band in a larger cell. A formation energy has the Fermi level at the same method's conduction edge, counts F from ½F₂ and O from ½O₂ at rest, and has Kumagai and Oba's correction for a charge's images. A level (q/q′) is the Fermi level at which those charges' lowest forms tie. Unless they say otherwise, levels are counted from the same method's conduction edge in the perfect cell, with its atoms at rest, so a positive one is in the band. The valence edge is that cell's highest filled level, and a level under it means that the holes would rather be in the band. Two charges' forms may lie at different places, and what is calculated from both then includes the energy of that move. The edges are from a 2×2×2 mesh through Γ. Electrons that spread over more than a quarter of the atoms are the band's, and give no value. Atoms' charges and spins, lengths and harmonic wavenumbers are r²SCAN's, the last with all but the defect's own atoms held. A free energy adds the ideal gases, those atoms' modes and an O₂'s spin states, less the chosen O's three modes for each O of the film that those atoms include or replace, and no other change in the film's vibrations or edges. To see whether the glass itself had relaxed, each of r²SCAN's forms was undone and relaxed, which can miss a gain. A form one hop away wasn't, and may include one. It's the end of a hop that was recorded, and others may end lower. In, Ga and Zn count as bonded to O, F or N within 2.65, 2.35 and 2.5 Å, and to Cl within 0.35 more. Two anions are bonded within 2.1 Å, or 2.3 with Cl. A metal's count of O leaves out an added O₂. Its bond to O is broken or made if it passes that length by 0.15 Å on both sides. Coordinates are in Å from the middle of the defect's anions, or from the O that has most of a lone hole, as are a form's distances to the chosen site and to other forms. The film's change leaves out any atom that is added or taken out, with its bonds.", "film's_making": "The film is modelled by 7 cubic, periodic and stoichiometric cells of 150 atoms, with no surface and no hydrogen of their own. A learned potential cooled each from a melt, at 30 K/ps from 1,900 to 700 K, at no pressure. Most compositions were cooled more slowly, but those like this one then tend to crystallise. 1 more of this film's cells was dropped for beginning to crystallise. r²SCAN relaxed the cells to zero pressure, though a cube keeps a shear stress of about 1 GPa, and aged them: it put a vacancy (neutral, and +2) or a proton at each O, or a hydride beside each metal atom, relaxed, undid that and relaxed again, and kept any form that was over 0.04 eV lower with no O–O or metal–metal bond. A wider search can still find lower ones. A sputtered or ALD film isn't made so, and its structure may differ.", "known_errors": "At 30 sites of ten such defects in three compositions, r²SCAN's search was repeated with up to twice the starts and other random shakes. Of their 55 forms, 51 kept their energy within 0.05 eV. The other four differed by 0.3 to 0.5 eV (20 to 35% of r²SCAN's mean gap), two each way, so a search can miss a lower form. The two that fell were among the five traps beside F or Cl, so the level (+1/−1) may well be too high, there by 0.15 eV. In cells four times as large, relaxed again in r²SCAN at the lower cutoff and with no new search, 55 formation energies moved by 0.13 eV, and 39 levels by 0.12 (root mean squares; both about 9% of that gap). Those of charged added O, of two holes and of two trapped electrons moved by up to 0.5. At the same structures, 16 r²SCAN levels differed in VASP by 0.04 eV, and 47 formation energies by 0.08 (root mean squares; 3 and 6% of that gap). From each method's conduction edge, 27 two-electron levels of added O, and of N, F or Cl in an O's place, lay on average 0.60 eV higher in r²SCAN than in the RPA with G₀W₀'s edge, and 0.42 higher in HSE06 (20 and 14% of G₀W₀'s gap). DD-PBE0's and HISS's differed from the RPA's by 2 and 4% of it (root mean squares).", "lab_check": "No energy or level of this defect in an amorphous film was compared with a measurement, so those and their trends with composition are unchecked. In crystals, the enthalpies of making ZnF₂ and GaF₃ from their metals' oxides and F₂, with O₂ given off, were compared with measured ones, at 298 K and with r²SCAN's harmonic modes. HSE06's were 2.5% off (0.05 eV for each F; a root mean square), within our bar of 0.2 eV, r²SCAN's and DD-PBE0's 3%, and HISS's 6%. In crystalline In₂O₃ and ZnO, r²SCAN's search found no form that traps further electrons. That agrees with measured films of In₂O₃ and (Mg,Zn)O, in which F is a shallow donor, though most of their F gives no carrier. HSE06's gap of amorphous InGaZnO₄ is 21% under measured ones, and DD-PBE0's and HISS's are 8 to 9% over.", "cell": {"atoms": "Ga12 Zn60 O78", "side_Å": 12.41, "film's_density_g/cm³": 5.27}, "site": "cell 3, site 119 (GaZn2), an O that was chosen at random, apart from its cell's others", "that_O_in_the_perfect_film": {"its_metals_(and_how_many_O_each_has)": "Ga at 1.80 Å (4 O), Zn at 1.89 Å (4 O), Zn at 1.98 Å (4 O)", "Bader_charge_e": -1.3, "electron's_potential_energy_over_the_mean_at_O_eV": 0.46, "atoms_within_3.5_Å_of_it_xyz": "O 0.00 0.00 0.00; Ga -1.60 0.35 0.75; Zn 0.40 -1.20 -1.41; Zn 1.07 1.66 0.14; O -1.35 0.14 2.59; O 0.44 2.64 -1.39; O -2.12 2.10 0.45; O 1.55 1.91 1.92; O -1.33 -1.74 -2.26; O 1.68 -0.21 -2.68; O -3.08 -0.77 0.26; Zn 0.75 0.63 3.07; O 1.75 -2.64 -1.22"}, "cell's_gap_eV": {"r²SCAN": 1.32, "HSE06": 2.51, "DD-PBE0": 3.58, "HISS": 3.39, "HSE06, relaxed": 2.53}, "calculated_static_permittivity_in_the_correction": 11.1, "charges": [{"charge": "+1", "starting_structures": "25", "it_is": "a fluoride ion", "its_anions": [{"atom": "F", "its_metals_(and_how_many_O_each_has)": "Ga at 1.88 Å (3 O), Zn at 2.03 Å (3 O), Zn at 2.41 Å (3 O)", "Bader_charge_e": -0.79}], "from_the_chosen_site_Å": 0.14, "film's_change": {"furthest_move": "Zn by 0.35 Å"}, "atoms_within_3.5_Å_xyz": "F 0.00 0.00 0.00; Ga -1.61 0.43 0.87; Zn 0.53 -1.23 -1.53; Zn 1.24 2.06 0.21; O -1.17 0.16 2.62; O -1.95 2.17 0.49; O -1.22 -1.64 -2.22; O 0.54 2.66 -1.36; O -2.97 -0.71 0.31; O 1.68 1.88 1.95; O 1.80 -0.16 -2.62; Zn 0.87 0.66 3.16; O 1.87 -2.59 -1.17", "its_own_atoms'_wavenumbers_cm⁻¹": [460, 235, 161], "formation_energy_eV": {"r²SCAN": -0.86, "HSE06": -0.57, "DD-PBE0": -0.14, "HISS": -0.26, "HSE06, relaxed": -0.56}, "of_which_the_images'_correction_in_r²SCAN_eV": 0.16, "to_add_for_a_free_energy_eV": {"against": "1 bar of F₂ and 0.2 bar of O₂", "100 °C": -0.07, "250 °C": -0.1, "400 °C": -0.13}}, {"charge": "−1", "starting_structures": "41, of which 16 shared their charge with a band, or had no bond to hold it", "it_is": "a fluoride ion, with two electrons trapped near it", "its_anions": [{"atom": "F", "its_metals_(and_how_many_O_each_has)": "Ga at 1.99 Å (2 O), Zn at 2.04 Å (3 O)", "Bader_charge_e": -0.8}], "trapped_electrons": {"of_the_highest_filled_level": "Ga with 2 O has 24% (and gains 0.76 e), Zn with 3 O has 19% (and gains 0.39 e)", "closest_of_those_metals": "Ga–Zn at 2.41 Å, against 3.33 in the perfect film"}, "from_the_chosen_site_Å": 2.25, "film's_change": {"furthest_move": "Zn by 1.54 Å", "move_over_0.5_Å": "4 Zn, 3 O and 1 Ga", "bonds_broken": "1 Ga–O and 2 Zn–O", "bonds_made": "3 Zn–O"}, "atoms_within_3.5_Å_xyz": "F 0.00 0.00 0.00; Ga 0.57 -1.66 0.95; Zn 0.40 1.66 -1.12; Zn 1.79 1.28 1.26; O 0.05 1.80 2.02; O -1.31 -2.26 0.74; O 2.24 1.41 -0.65; O -2.78 -0.01 -0.49; Ga -2.79 -1.14 0.91; O 0.57 -1.38 2.80; O -1.18 2.12 -2.24; Zn -1.39 -2.76 -1.24; Zn -2.09 1.46 2.18; Zn -2.67 1.83 -0.97; Zn 2.11 -2.56 -0.67", "its_own_atoms'_wavenumbers_cm⁻¹": [355, 223, 165], "trapped_electrons'_Kohn–Sham_level_from_the_conduction_edge_eV": {"r²SCAN": -0.75, "HSE06": -1.5, "DD-PBE0": -2.47, "HISS": -2.08, "HSE06, relaxed": -1.49}, "formation_energy_eV": {"r²SCAN": 1.14, "HSE06": 0.98, "DD-PBE0": 0.59, "HISS": 0.91, "HSE06, relaxed": 0.97}, "of_which_the_images'_correction_in_r²SCAN_eV": 0.09, "to_add_for_a_free_energy_eV": {"against": "1 bar of F₂ and 0.2 bar of O₂"}}], "between_the_charges'_forms_in_r²SCAN_Å": {"+1 and −1": 2.2}, "levels_from_the_conduction_edge_eV": {"(+1/−1)": {"r²SCAN": 1.0, "HSE06": 0.78, "DD-PBE0": 0.36, "HISS": 0.59, "HSE06, relaxed": 0.76}}, "stablest_of_these_charges_at_the_conduction_edge,_before_any_hop": {"r²SCAN": "+1", "HSE06": "+1", "DD-PBE0": "+1", "HISS": "+1", "HSE06, relaxed": "+1"}, "those_methods_agree_on_it": true, "formation_energy_of_this_site's_bare_vacancy,_before_any_settling_elsewhere,_by_charge_eV": {"+2": {"r²SCAN": 4.07, "HSE06": 4.5, "DD-PBE0": 5.48, "HISS": 5.49, "HSE06, relaxed": 4.48}, "0": {"r²SCAN": 3.68, "HSE06": 3.56, "DD-PBE0": 3.66, "HISS": 4.01, "HSE06, relaxed": 3.56}}, "energy_of_filling_it_from_½F₂,_with_electrons_at_the_conduction_edge_eV": {"from charge 0 to +1": {"r²SCAN": -4.54, "HSE06": -4.13, "DD-PBE0": -3.8, "HISS": -4.27, "HSE06, relaxed": -4.12}, "from charge +2 to +1": {"r²SCAN": -4.93, "HSE06": -5.07, "DD-PBE0": -5.61, "HISS": -5.75, "HSE06, relaxed": -5.04}}, "if_it_parts_into_that_vacancy_and_a_distant_ion": {"added_ions_compared_in_this_cell": 2, "formation_energy_of_the_lowest_at_−1_eV": {"r²SCAN": -3.33, "HSE06": -3.43, "DD-PBE0": -3.94, "HISS": -4.06, "HSE06, relaxed": -3.44}, "its_sum_with_the_neutral_vacancy's_eV": {"r²SCAN": 0.35, "HSE06": 0.13, "DD-PBE0": -0.28, "HISS": -0.05, "HSE06, relaxed": 0.12}, "that_sum_over_the_searched_form_at_−1_eV": {"r²SCAN": -0.79, "HSE06": -0.85, "DD-PBE0": -0.87, "HISS": -0.96, "HSE06, relaxed": -0.85}, "level_(+1/−1)_with_that_sum,_from_the_conduction_edge_eV": {"r²SCAN": 0.61, "HSE06": 0.35, "DD-PBE0": -0.07, "HISS": 0.11, "HSE06, relaxed": 0.34}}, "notes": ["At charge −1 the ion lies 2.2 Å from its site, so that form may be better seen as an added ion near a neutral vacancy.", "In r²SCAN, HSE06, DD-PBE0, HISS and relaxed HSE06 it's a shallow donor here, unless the ion can leave its site behind, and this form at −1 is at most metastable."], "note_on_the_runs": "A run of rough relaxations has up to four, with the time of all and the steps of the longest.", "run_times": ["rough r²SCAN relaxations of a search, in our DFT code, 30 runs (150 atoms): 62 to 3,088 s each on 4 vCPUs (AMD EPYC, Intel Xeon).", "relaxations with a learned potential, and not DFT (150 atoms): 5 s on one shared H100.", "r²SCAN relaxation and single point, in our DFT code, 3 runs (150 atoms): 155 to 275 s each on 8 vCPUs (AMD EPYC, Intel Xeon).", "single points in HSE06, DD-PBE0, HISS, with the search for lower states, in our DFT code, 3 runs (150 atoms): 35 to 57 s each on one H100.", "HSE06 relaxation and single point, in our DFT code, 3 runs (150 atoms): 21 to 29 s each on one H100.", "r²SCAN force constants by finite differences, in our DFT code, 3 runs (150 atoms): 167 to 470 s each on 8 vCPUs (AMD EPYC, Intel Xeon).", "the molecule F₂ in each method, with its modes, in our DFT code (2 atoms): 238 s on 8 vCPUs (AMD EPYC 9755).", "the molecule O₂ in each method, in our DFT code (2 atoms): 270 s on 8 vCPUs (AMD EPYC).", "single points in r²SCAN, HSE06, DD-PBE0, HISS, with the search for lower states, in our DFT code (150 atoms): 154 s on one H100.", "single points in HSE06, with the search for lower states, in our DFT code (150 atoms): 33 s on one H100."]}